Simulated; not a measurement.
{"formula": "Ag2GaAlO4", "space_group": "I-4", "property": "band gap under pressure", "method": {"name": "r²SCAN, from cells of slightly less and more volume with the shape and atoms relaxed, at 0 K", "program": "dft", "known_error": "In our tests of r²SCAN on nine mostly stiff crystals without moments, the gap's dE/d ln V was on average 1.0 eV from the measured one and its dE/dP 7 meV per GPa, though a soft crystal's error per GPa can be many times that."}, "notes": ["The remaining notes are on the crystal's structure and ground state.", "r²SCAN puts Cu's and Ag's filled d levels too high, so such a compound's gap is typically 0.8 to 1.5 eV too narrow, and can close."], "caution": "Some of these results are doubtful; see the notes after them.", "values": {"gap_slope_with_pressure_meV_per_GPa": 2.0, "gap_slope_with_log_volume_eV": -0.24, "least_direct_gap_slope_with_log_volume_eV": -0.27, "hydrostatic_bulk_modulus_GPa": 119}, "structure": {"cell": {"a": 5.042, "c": 8.234}, "sites": [["Ag", "2a", 0, 0, 0], ["Ag", "2c", 0, 0.5, 0.25], ["Ga", "2b", 0, 0, 0.5], ["Al", "2d", 0, 0.5, 0.75], ["O", "8g", 0.1529, 0.2563, 0.6285]], "relaxed_in": "r²SCAN", "starting_structure": "a calculated one from the Alexandria database"}, "ground_state": {"method": "r²SCAN", "program": "dft", "energy_above_hull_meV_per_atom": 90, "band_gap_eV": 0.84, "magnetic_order": "none"}, "notes_on_the_results": {"notes": ["With 2% less and more volume (steps of 0.02 in ln V), and the shape and atoms relaxed, the pressure changes by +2.46 and −2.29 GPa, which is a bulk modulus of 119 GPa. Each 1% of volume changes a by 0.18% and c by 0.63%.", "The r²SCAN gap changes by +5 meV when squeezed and by −5 meV when stretched, so dE/d ln V is −0.24 eV and dE/dP is 2.0 meV per GPa.", "The least direct gap changes by +6 meV when squeezed and by −5 meV when stretched, so its dE/d ln V is −0.27 eV and its dE/dP is 2.3 meV per GPa.", "A slope of under 1 eV in the volume is within the method's error, so even its sign is unsure."]}, "run_times": {"this_property": ["r²SCAN relaxation in a fixed cell, 7 runs (8 atoms, 432 k-points): from 8 s (1 step) to 16 s (4 steps) on 16 vCPUs (AMD EPYC), summing to 75 s.", "r²SCAN single point with band energies, 3 runs (8 atoms, 6×6×6 k-mesh, bands at 43 k-points): 10 to 12 s each on 4 vCPUs (AMD EPYC), summing to 33 s.", "Together these used 22 vCPU-minutes."]}}